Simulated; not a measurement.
{"material": "amorphous Sb₂₁Ge₁₀Te₅₉Se₁₀", "nominal_atomic_percent": {"Ge": 10.0, "Sb": 21.0, "Se": 10.0, "Te": 59.0}, "how_its_cells_were_made": "A learned potential (a NEP) cooled 6 melts of about 100 atoms (starting temperature 1200 K) at 0.7 to 2.1 K/ps, under 0.3 GPa, and another, PET-MAD, annealed them. VASP, in r²SCAN+rVV10 without spin, then relaxed each glass's atoms and volume at 0 K. The melts were cooled under a load, which was chosen to bring six trial glasses near their measured densities. So fast a quench leaves more disorder than a real glass has, and the composition may really crystallise or unmix.", "cell": "Number 2 of 6. One cell's values scatter about the glass's.", "atoms_in_the_cell": {"Ge": 10, "Sb": 22, "Se": 10, "Te": 60}, "structure": {"method": "A learned potential's quench, last relaxed in r²SCAN+rVV10 by our DFT code.", "cubic_cell_side_angstrom": 15.24, "positions_angstrom": {"Ge": [[10.16, 3.18, 7.87], [10.84, 9.35, 8.34], [0.46, 7.06, 14.85], [12.88, 2.67, 14.98], [1.06, 3.4, 7.35], [12.62, 4.3, 5.94], [10.52, 6.83, 11.19], [6.44, 13.1, 4.91], [4.38, 6.82, 9.12], [4.01, 4.07, 14.06]], "Sb": [[6.93, 6.48, 11.69], [4.76, 5.73, 2.49], [9.63, 4.6, 14.67], [9.13, 9.93, 3.57], [1.79, 13.12, 11.72], [9.13, 4.54, 3.51], [10.78, 10.3, 12.69], [6.72, 2.07, 9.25], [9.42, 13.55, 11.74], [0.8, 11.69, 15.18], [3.29, 8.73, 13.27], [1.83, 1.22, 9.93], [6.29, 2.31, 1.4], [5.01, 10.32, 1.88], [10.45, 13.43, 5.77], [6.12, 0.94, 12.63], [12.14, 8.05, 4.42], [0.22, 14.23, 2.89], [3.54, 8.07, 5.83], [14.08, 10.62, 6.61], [3.13, 15.1, 0.07], [12.07, 13.86, 14.61]], "Se": [[7.91, 3.14, 7.16], [14.94, 4.9, 6.13], [6.48, 3.57, 14.29], [11.09, 5.35, 7.44], [9.68, 7.98, 5.26], [12.15, 4.95, 15.22], [9.52, 7.66, 13.19], [0.57, 12.94, 5.28], [11.39, 1.15, 13.87], [1.4, 3.8, 9.67]], "Te": [[4.1, 12.54, 10.16], [3.17, 13.93, 2.71], [8.24, 11.75, 6.34], [12.04, 4.71, 11.35], [12.36, 5.35, 3.56], [11.98, 11.83, 8.23], [12.11, 14.66, 2.55], [9.86, 14.81, 8.95], [4.19, 12.64, 6.1], [5.39, 7.17, 14.5], [3.39, 1.01, 4.44], [0.9, 10.73, 8.58], [0.41, 10.77, 12.54], [0.02, 13.22, 9.47], [1.43, 11.09, 3.63], [10.72, 8.59, 1.47], [13.06, 8.0, 7.22], [15.2, 3.18, 13.84], [2.1, 8.68, 0.84], [13.06, 10.25, 0.95], [3.41, 2.89, 1.21], [12.28, 8.72, 10.62], [0.39, 4.8, 0.91], [0.56, 8.75, 4.77], [0.33, 0.86, 7.36], [11.5, 11.5, 3.89], [10.55, 2.53, 10.43], [8.67, 6.59, 9.38], [5.32, 8.68, 10.76], [6.89, 12.38, 2.39], [9.53, 12.6, 14.69], [4.86, 4.75, 10.61], [3.45, 3.62, 6.17], [8.48, 6.32, 1.41], [5.95, 8.23, 3.6], [12.2, 12.91, 11.83], [14.55, 0.92, 11.53], [6.31, 4.15, 4.23], [9.45, 2.53, 1.47], [6.68, 9.59, 14.93], [11.74, 1.87, 6.16], [1.58, 6.58, 12.53], [13.3, 1.53, 9.07], [7.15, 14.58, 8.56], [3.38, 1.7, 12.66], [5.86, 6.73, 7.02], [2.03, 7.28, 8.19], [6.62, 0.43, 4.72], [4.34, 1.34, 7.97], [5.79, 13.28, 12.2], [5.09, 10.28, 7.14], [9.25, 15.07, 3.57], [2.5, 5.63, 4.18], [8.73, 10.96, 10.87], [6.31, 15.02, 15.2], [3.54, 12.3, 14.46], [13.53, 8.42, 14.17], [0.65, 1.68, 3.57], [0.24, 14.56, 14.85], [13.09, 1.96, 2.33]]}}, "density": {"method": "The volume that VASP's r²SCAN+rVV10 gave after the learned potential's quench.", "known_error": "It was about 4% under the measured density in 32 chalcogenide glasses and films.", "g_per_cm3": 5.56}, "thermal_conductivity": {"method": "Calculated by the harmonic theory of Allen and Feldman, in r²SCAN+rVV10 without spin, by our plane-wave PAW DFT code. That relaxed the cell's atoms again at its volume, to 0.003 eV/Å, and found its force constants by perturbation theory, at 300 eV and Γ. They were interpolated to 4×4×4 wavevectors. The long-ranged forces of the Born charges are left out in this cell, where the filled and empty levels at that k-point, which may be a defect's, lie within 0.5 eV, and the levels there are smeared by 0.05 eV. A mode's diffusivity sums its couplings to the others by the heat flux, and we gave that sum's delta function a Gaussian's standard deviation of 0.27 meV, which is four spacings of the lower half of the modes. The modes have Bose–Einstein statistics, and the structure is frozen at every temperature. Anharmonicity, the long free paths of sound waves, any electrons' heat and a film's interfaces are left out.", "known_error": "It usually reads low, and it failed its check on changes. For about 35 chalcogenide glasses and films at room temperature, it gave a median of about 0.75 of the measured value, and 0.6 to 1.15 for eight in ten. Most bulk selenides read about 0.7, as did Ge₂Sb₂Te₅, the best-measured film, while one laboratory's films and two Te-rich glasses mostly read high. It followed the changes among bulk Ge–Ga–Se glasses, but among like tellurides it did worse than assuming none. Other temperatures are unchecked, and many such glasses soften or crystallise below 600 K.", "cautions": ["Some of these results are doubtful; see the notes after them."], "at_300_k_w_per_m_k": 0.146, "along_x_y_and_z_at_300_k_w_per_m_k": [0.178, 0.136, 0.126], "by_temperature_w_per_m_k": {"100 K": 0.139, "150 K": 0.143, "200 K": 0.145, "250 K": 0.146, "300 K": 0.146, "400 K": 0.147, "500 K": 0.147, "600 K": 0.147}, "notes_on_the_results": {"cautions": ["In this cell, some interpolated modes away from Γ are imaginary, and are left out.", "In this cell, halving or doubling the Gaussian changes the value at 300 K by 27%.", "In this cell, halving or doubling the Gaussian changes the value at 100 K by 29%."]}}, "notes_on_the_results": {"remarks": ["1 of the 6 melts showed Bragg peaks at first, and ended amorphous only when cooled again, faster."]}, "run_times": ["r²SCAN+rVV10 relaxation, perturbation theory and Allen–Feldman sums in our DFT code (102 atoms): 3,314 s on 16 vCPUs (AMD EPYC)."]}